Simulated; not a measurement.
{"formula": "Cu2CdSiSe2S2", "space_group": "C2", "property": "barrier to an ion's migration", "of": {"ion": "Cu", "charge": 1, "mechanism": "interstitial", "path": "the easiest that leads in all three directions"}, "method": {"name": "r²SCAN in a supercell, on paths from nudged elastic bands in the learned potential PET-MAD", "program": "The DFT code, with UPET 0.3.1 and ASE 3.30 for the paths", "known_error": "For insulators' own interstitials we have compared only four barriers with measurements, and plain r²SCAN was 0.2 to 0.4 eV too low for F in three fluorites, and 0.06 for Ag in AgBr."}, "notes": ["The barrier is the least energy, above the lowest form of one isolated interstitial, at which the hops that were found join into one network in three directions. The energy to make the interstitial, its binding to other defects, and zero-point motion are left out.", "The supercell has 48 atoms and repeats every 10.3 Å, with the crystal's lattice held. The interstitial is made by adding Cu⁺, against a uniform background charge, so no polaron goes with it.", "The potential's own figures, the hops' lengths and the size corrections come from structures that the learned potential PET-MAD relaxed and DFT didn't. The potential was trained on r²SCAN, and has no notion of charge.", "Each energy has its own size correction, for the strain between the defect and its periodic copies, which the potential finds in a cell of 288 atoms.", "The search follows a limited number of forms and hops, and can miss a lower path.", "Fixed settings of the search for hops, unless a run says otherwise: BFGS relaxes the defect's forms to 0.015 eV/Å or for 150 steps, whichever comes first. Each hop is first relaxed halfway along, in up to 5 of the roomiest ways past the atoms in between. Only hops that may bear on a barrier, and a few more, get a band, by one of those ways. Another way gets one only if its middle lies below that band's top, so a lower way can be missed. A band starts with 5 to 9 images between its ends, and has springs of 1 eV/Å² and the improved tangent. FIRE moves it to 0.3 eV/Å or for 25 steps, and then, with its top image climbing and looser limits for the others, to 0.04 eV/Å or for 80 steps. A band that passes a resting place is split there. A top image that hasn't settled is then moved on its own, by BFGS. A hop is given up if its ends relax to other places, if over 0.12 eV/Å is left on its top image, or if an atom jumps over 2.2 Å between images. In a larger cell BFGS relaxes each form and saddle to 0.01 eV/Å or for 110 steps, with a saddle kept from moving along its unstable mode, or along its band if none is found. It counts as lost there if its fastest atom's distance to one of its 4 nearest neighbours changes by over 0.3 Å. Any band still running 120 minutes into the search is stopped, and so is any relaxation at 180 minutes.", "Fixed settings of the denser bands in PET-MAD: up to 12 hops that still have no saddle, and may decide the easiest path or the barrier that was asked for, get such bands from two starts, and keep the lower. Those have 7 to 35 images between their ends, whatever number the run has set, and springs of 5 eV/Å². FIRE moves them whole for up to 250 steps, and only then do their top images climb, by BFGS. They are given up 220 minutes into the search, and in this potential the search's other two limits on time are 180 minutes longer than usual.", "Fixed settings of DFT's correction of a hop: it takes up to 10 quasi-Newton steps, which start from the potential's force constants and move no atom over 0.2 Å. They end once the next is predicted to change the energy by under 0.02 eV, or 0.06 after the last that is allowed, and that change is added. A saddle whose first forces reach 0.15 eV/Å (rms) is also tested by a step off it, if any step is left.", "The remaining notes are on the crystal's structure and ground state.", "r²SCAN puts Cu's and Ag's filled d levels too high, so such a compound's gap is typically 0.6 to 1.1 eV too narrow, and can close."], "structure": {"cell": {"a": 11.878, "b": 5.59, "c": 5.598, "beta": 117.18}, "sites": [["Cu", "4c", 0.2504, 0, 0.2791], ["Cd", "2a", 0, 0.4972, 0], ["Si", "2b", 0, 0.018, 0.5], ["Se", "4c", 0.1342, 0.7866, 0.8546], ["S", "4c", 0.1269, 0.2277, 0.4059]], "relaxed_in": "r²SCAN", "starting_structure": "a calculated one from the Open Quantum Materials Database"}, "values": {"barrier_in_all_three_directions_eV": 0.31, "hops_calculated_in_DFT": [{"between": "form A and form B", "atoms_move_by_Å": [2.65, 2.64], "saddle_above_the_lowest_form_eV": 0.27}, {"between": "form A and form B", "length_Å": 3.93, "direction": "along ⟨011⟩", "saddle_above_the_lowest_form_eV": 0.31}], "energy_above_the_lowest_form_eV": {"form A": 0.0, "form B": 0.0}, "neighbours_of_the_moving_ion": {"at_the_limiting_saddle": "1 Si at 2.46 Å, 3 Se at 2.52 to 2.88 Å and 2 Cu at 2.42 to 2.46 Å", "nearest_other_atom_there": "Cd at 2.61 Å", "nearest_Si_there_had_they_not_moved": "2.35 Å"}, "size_correction_in_the_barrier_eV": 0.0, "by_the_learned_potential_alone": {"barrier_in_all_three_directions_eV": 0.48, "energies_along_the_limiting_hop_without_size_correction_eV": [0.0, 0.07, 0.17, 0.29, 0.42, 0.48, 0.44, 0.34, 0.22, 0.11, 0.02], "limiting_hop_bows_by_Å": 1.1}}, "ground_state": {"method": "r²SCAN", "program": "dft", "energy_above_hull_meV_per_atom": 12, "magnetic_order": "none"}, "notes_on_the_results": {"notes": ["As the potential relaxes it, without DFT, the interstitial can rest in several forms. Form A is at (0.50, 0.01, 0.50), with 2 S at 2.44 Å, 2 Se at 2.50 Å and 2 Cu at 2.59 Å. Form B, which is 0.03 eV higher, is at (0.50, 0.51, 0.00), with 2 S at 2.42 Å, 2 Se at 2.51 Å and 2 Cu at 2.59 Å. Form C, which is 0.42 eV higher, is a pair of Cu atoms 2.44 Å apart, in place of one on a site of Cu. Form D, which is 0.45 eV higher, is at (0.19, 0.87, 0.48), with 2 S at 2.23 to 2.26 Å, 1 Se at 2.54 Å, 1 Si at 2.63 Å and 2 Cu at 2.41 to 2.45 Å.", "For the lowest interstitial and the other form, DFT's energy is that of a structure which the potential relaxed and DFT didn't, since DFT's forces on it were already small.", "On the potential's interstitial and saddle, r²SCAN found forces of 0.05 eV/Å (rms). Relaxing the saddle in r²SCAN moved atoms by up to 0.06 Å. That took 1 step for the saddle.", "Of 31 candidate hops, the potential has a finished band for 28. With no correction for the cell's size, it has the limiting hop's top at 0.48 eV. The lowest hops that this calculation left to the potential are one from form B to form D, of 2.73 Å, with its top at 0.46 eV; one from form A to form D, in which 2 atoms move together, by 2.65 and 1.73 Å, at 0.47 eV; one from form A to form D, of 3.08 Å along ⟨120⟩, at 0.48 eV. Those with no finished band include one from form D to form D, of 3.08 Å, whose roughly relaxed middle lies at 0.58 eV.", "The easiest path, which crosses the crystal along [101], takes 0.27 eV, by a calculation that rests partly on structures which only the potential relaxed.", "In the supercell the potential has 0.34 eV for the saddle that limits its own easiest path, and on the same structures, with no atom moved, a second potential, PET-OMat, has 0.30 eV."]}, "run_times": {"this_property": ["The learned potential PET-MAD, relaxations and nudged elastic bands for an interstitial's hops, then single points of the smaller cell in PET-OMat (49 atoms, at least 28 paths, minima and saddles relaxed again with 289 atoms): 47 min on 16 vCPUs (AMD EPYC).", "The learned potential PET-MAD, finite-difference Hessian to precondition DFT's steps, 4 runs (49 atoms): 34 to 40 s each on 4 vCPUs (AMD EPYC), summing to 2.4 min.", "r²SCAN single point, 6 runs (49 atoms, 1 k-point, charged cell): 17 to 28 s each on 4 vCPUs (AMD EPYC), summing to 2.1 min.", "Together these used 13 vCPU-hours."]}}